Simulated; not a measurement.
{"material": "ZrO2, as a (001) film at 0% biaxial strain", "series": ["Fluorite oxides, in a cell of 32 formula units, as a (001) film at 0% strain: the host changes", "ZrO2, in a cell of 32 formula units, as a film at 0% strain: the film's plane changes", "ZrO2, in a cell of 32 formula units, as a (001) film: the strain changes"], "method": "Plane-wave PAW DFT in our DFT code, with static nuclei, in a neutral periodic cell of 32 formula units, Zr32O64. Structures were searched with the learned potential PET-MAD, which also proposed the steps, and relaxed on r²SCAN+rVV10's forces at the k-point (¼, ¼, ¼). Values in r²SCAN, PBEsol and LDA are each relaxed again in that functional, on its own lattice, and HSE06's are single points on the r²SCAN+rVV10 structures. Energies, gaps and charges are taken on four k-points that include Γ, after a search for lower electronic states, which also tries spin in the main method, and in the others if the gap is narrow. A gap is between the last filled and the first empty level there, a defect's included. The smooth cutoff is centred at 570 eV, or 510 eV in HSE06. The film is a bulk cell with no surfaces, whose plane is held at this strain from the same composition's stress-free polar phase (positive is tensile). It can stretch and shear out of that plane. The polar phase's long axis is a, its polar and spacer layers alternate along b, and its polar axis is c. Space groups are those of the pure oxides. The starting state was tested for a plateau by relaxing its atoms further, towards 0.001 eV/Å, and then its cell if they moved, and any fall of over 0.5 meV per formula unit was kept. The reversed states and any minimum on a route weren't tested so. The RPA (with screening to 400 eV) is a single point on r²SCAN's orbitals, with the r²SCAN+rVV10 structures folded back to their small cells (4×4×4 k-points for 12 atoms). Coordinations are Hoppe's effective ones, with their weighted bond lengths. Uniform reversal is a climbing elastic band on which the rows of anions along c are held in step, as is the ions' net shift along a and b. The atoms are otherwise free. A barrier is its top over the starting state. That top wasn't tested for a second unstable direction, so a lower way may lie beside it. The polarisation is half the charge that a reversal moves along c, by Berry phases. Those phases, and the images' and the reversed state's energies, are at (¼, ¼, ¼). The steepest slope is the field along c at which the band's own path would run downhill throughout. Nothing is relaxed in a field, so it only estimates the intrinsic coercive field. Real films switch by nuclei and moving walls, at lower fields. The free path holds no atoms, and its barrier depends on the cell's size. It was searched with PET-MAD, on which its way between the saddles rests. The other methods have only the saddle that is highest in the main one.", "known_errors": ["The checks against measurements give mean differences, for r²SCAN+rVV10 unless another method is named. Our marks were set beforehand. A value's is in brackets, and changes between compositions or stresses have to be within 50% of their size, with 80% going the right way.", "The polarisation by the tetragonal route, against spontaneous ones inferred from Y-doped HfO2 films: 12% off on 3 values (mark 20%). This met our marks.", "That polarisation, against √3 times the remanent one of (111) HfO2 films with Ce, Y or Zr: 2.1 times as large on 5 values (mark 20%); the changes are 46% off; 2 of 2 go the right way. This missed our marks. A remanent value counts only the part of a film that is polar and switches.", "The steepest slope of a uniform reversal's energy against its polarisation, on the route where it's least, against the coercive fields along c of (111) HfO2 films with Ce, Y or Zr: 7.7 times as large on 5 values (mark 50%). This missed our marks. Films switch by nuclei and moving walls.", "Barriers have no measured values. Other dopants weren't checked, nor the effects of vacancies or strain.", "VASP's r²SCAN+rVV10 differs by 4% on 22 barriers (of 74 meV per formula unit on average).", "In undoped crystals, on 24 barriers (of 106 meV per formula unit on average), the differences from the RPA are 5% for r²SCAN+rVV10, 7% for r²SCAN, 5% for PBEsol, 9% for LDA and 12% for HSE06.", "The free path is searched twice, the second time harder, and the lower sound one is kept. ", "Our DFT code warns that the Berry phases' mesh is coarse, but 2×2×4 k-points changed 15 polarisations by 0.3% at most.", "Another quasi-random arrangement of the dopants changed 48 uniform barriers by 11% on average, and 37 meV per formula unit at most."], "starting_state": {"r²SCAN+rVV10": {"a_b_c_A": [5.271, 5.061, 5.083], "volume_per_cation_site_A3": 33.9, "by_element": {"Zr": {"coordination": 6.8, "bond_A": 2.147, "bader_charge_e": 2.69}, "O": {"coordination": 3.4, "bond_A": 2.145, "bader_charge_e": -1.35}}, "mean_anion_shifts_from_fluorite_A": {"tetragonal_along_a": 0.358, "polar_along_c": 0.288, "antipolar_along_c": 0.281}, "mean_stress_in_the_plane_GPa": 0.0}, "gap_eV": {"r²SCAN+rVV10": 4.4, "HSE06": 5.52}}, "uniform_reversal": {"by the tetragonal structure": {"motion": "The threefold oxygens go back through their fluorite sites, and the same layers end polar.", "barrier_meV_per_formula_unit": {"r²SCAN+rVV10": 44.1, "r²SCAN": 42.4, "PBEsol": 43.7, "LDA": 42.1, "HSE06": 42.5, "RPA@r²SCAN": 48.1}, "polarisation_uC_per_cm2": {"r²SCAN+rVV10": 53.7, "r²SCAN": 51.7, "PBEsol": 54.5, "LDA": 56.4}, "steepest_slope_as_a_field_there_and_back_MV_per_cm": {"r²SCAN+rVV10": [11.1, 10.9], "r²SCAN": [10.6, 10.6], "PBEsol": [10.9, 10.6], "LDA": [11.1, 11.7]}, "reversed_state's_energy_meV_per_formula_unit": {"r²SCAN+rVV10": 0.0, "r²SCAN": 0.0, "PBEsol": 0.0, "LDA": 0.0}, "r²SCAN+rVV10": {"tetragonal_minimum": "yes", "anions'_mean_travel_against_the_cations_A": 0.576, "effective_charge_of_an_anion_over_that_travel_e": -1.97, "images": {"charge_switched_uC_per_cm2": [0.0, 7.4, 14.5, 21.9, 30.3, 40.1, 53.8, 67.4, 77.0, 85.3, 92.8, 100.1, 107.4], "energy_meV_per_formula_unit": [0.0, 7.1, 22.7, 37.9, 44.1, 38.8, 32.5, 38.8, 44.1, 37.9, 22.7, 7.0, 0.0], "largest_force_left_eV_per_A": 0.03}}, "top": {"r²SCAN+rVV10": {"a_b_c_A": [5.271, 5.061, 5.098], "volume_per_cation_site_A3": 34.0, "by_element": {"Zr": {"coordination": 6.3, "bond_A": 2.134, "bader_charge_e": 2.69}, "O": {"coordination": 3.2, "bond_A": 2.134, "bader_charge_e": -1.35}}, "mean_anion_shifts_from_fluorite_A": {"tetragonal_along_a": 0.31, "polar_along_c": 0.118, "antipolar_along_c": 0.088}, "mean_stress_in_the_plane_GPa": -0.3}, "gap_eV": {"r²SCAN+rVV10": 4.73, "HSE06": 5.87}}}, "with the layers changing roles": {"motion": "The spacer layers turn polar as the polar ones turn into spacers. Halfway is the Pbcn structure, or the tetragonal one where the antipolar shift vanishes.", "barrier_meV_per_formula_unit": {"r²SCAN+rVV10": 44.1, "r²SCAN": 42.4, "PBEsol": 43.7, "LDA": 42.1, "HSE06": 42.4, "RPA@r²SCAN": 48.1}, "polarisation_uC_per_cm2": {"r²SCAN+rVV10": 53.7, "r²SCAN": 51.7, "PBEsol": 54.5, "LDA": 56.4}, "steepest_slope_as_a_field_there_and_back_MV_per_cm": {"r²SCAN+rVV10": [10.9, 10.8], "r²SCAN": [10.2, 10.6], "PBEsol": [10.8, 11.0], "LDA": [11.1, 11.0]}, "reversed_state's_energy_meV_per_formula_unit": {"r²SCAN+rVV10": 0.0, "r²SCAN": 0.0, "PBEsol": 0.0, "LDA": 0.0}, "antipolar_shift_near_halfway_A": {"r²SCAN+rVV10": 0.0, "r²SCAN": 0.0, "PBEsol": 0.0, "LDA": 0.0}, "r²SCAN+rVV10": {"anions'_mean_travel_against_the_cations_A": 0.576, "effective_charge_of_an_anion_over_that_travel_e": -1.97, "images": {"charge_switched_uC_per_cm2": [0.0, 11.0, 21.1, 30.0, 39.9, 48.3, 54.2, 59.7, 67.9, 77.5, 86.3, 96.6, 107.4], "energy_meV_per_formula_unit": [0.0, 14.9, 36.7, 44.1, 39.4, 33.6, 32.4, 34.0, 39.8, 44.1, 36.5, 14.5, 0.0], "largest_force_left_eV_per_A": 0.03}}, "top": {"r²SCAN+rVV10": {"a_b_c_A": [5.271, 5.061, 5.099], "volume_per_cation_site_A3": 34.0, "by_element": {"Zr": {"coordination": 6.3, "bond_A": 2.134, "bader_charge_e": 2.69}, "O": {"coordination": 3.2, "bond_A": 2.134, "bader_charge_e": -1.35}}, "mean_anion_shifts_from_fluorite_A": {"tetragonal_along_a": 0.311, "polar_along_c": 0.119, "antipolar_along_c": 0.089}, "mean_stress_in_the_plane_GPa": -0.3}, "gap_eV": {"r²SCAN+rVV10": 4.74, "HSE06": 5.87}}}, "across the cation planes": {"motion": "The threefold oxygens go on through a plane of cations, by the Pbcm structure. That moves charge the opposite way to the other two routes.", "barrier_meV_per_formula_unit": {"r²SCAN+rVV10": 131.6, "r²SCAN": 145.5, "PBEsol": 137.2, "LDA": 133.0, "HSE06": 166.8, "RPA@r²SCAN": 146.4}, "polarisation_uC_per_cm2": {"r²SCAN+rVV10": 66.4, "r²SCAN": 67.8, "PBEsol": 66.2, "LDA": 66.1}, "steepest_slope_as_a_field_there_and_back_MV_per_cm": {"r²SCAN+rVV10": [13.9, 13.9], "r²SCAN": [14.8, 14.8], "PBEsol": [14.6, 14.7], "LDA": [14.6, 14.6]}, "reversed_state's_energy_meV_per_formula_unit": {"r²SCAN+rVV10": 0.0, "r²SCAN": 0.0, "PBEsol": 0.0, "LDA": 0.0}, "r²SCAN+rVV10": {"anions'_mean_travel_against_the_cations_A": 0.694, "effective_charge_of_an_anion_over_that_travel_e": -2.02, "images": {"charge_switched_uC_per_cm2": [0.0, 8.6, 19.8, 33.5, 49.1, 66.5, 83.7, 99.3, 113.1, 124.3, 132.9], "energy_meV_per_formula_unit": [0.0, 8.4, 35.3, 75.6, 114.3, 131.5, 114.4, 75.9, 35.5, 8.5, 0.0], "largest_force_left_eV_per_A": 0.04}}, "top": {"r²SCAN+rVV10": {"a_b_c_A": [5.271, 5.061, 4.955], "volume_per_cation_site_A3": 33.04, "by_element": {"Zr": {"coordination": 6.1, "bond_A": 2.129, "bader_charge_e": 2.68}, "O": {"coordination": 3.1, "bond_A": 2.115, "bader_charge_e": -1.34}}, "mean_anion_shifts_from_fluorite_A": {"tetragonal_along_a": 0.372, "polar_along_c": 0.619, "antipolar_along_c": 0.619}, "mean_stress_in_the_plane_GPa": 0.6}, "gap_eV": {"r²SCAN+rVV10": 4.51, "HSE06": 5.54}}}}, "easiest_uniform_route": {"r²SCAN+rVV10": "by the tetragonal structure or with the layers changing roles (within 2 meV)", "r²SCAN": "by the tetragonal structure or with the layers changing roles (within 2 meV)", "PBEsol": "by the tetragonal structure or with the layers changing roles (within 2 meV)", "LDA": "by the tetragonal structure or with the layers changing roles (within 2 meV)", "HSE06": "with the layers changing roles or by the tetragonal structure (within 2 meV)", "RPA@r²SCAN": "by the tetragonal structure or with the layers changing roles (within 2 meV)"}, "lowest_free_path_found": {"search": "PET-MAD relaxed 14 paths, towards 3 reversed states. The one that was kept, by its r²SCAN+rVV10 top, began as the route across the cation planes, taken by single rows of oxygen. It has 8 high summits in PET-MAD, of which r²SCAN+rVV10 refined 1.", "barrier_meV_per_formula_unit": {"r²SCAN+rVV10": 33.6, "r²SCAN": 34.6, "PBEsol": 30.7, "LDA": 32.9, "HSE06": 37.9}, "PET-MAD": {"deepest_well_on_the_way_under_both_polar_states_meV_per_formula_unit": 15}, "r²SCAN+rVV10": {"barrier_eV_per_cell": 1.08, "barrier_over_the_lowest_uniform_one": 0.76, "rows_of_oxygen_at_the_top": {"under a fifth of the way": 4, "on their way": 4, "over four fifths of the way": 0}}, "top": {"r²SCAN+rVV10": {"a_b_c_A": [5.271, 5.061, 5.089], "angles_deg": [87.5, 90.0, 90.0], "volume_per_cation_site_A3": 33.91, "by_element": {"Zr": {"coordination": 6.7, "bond_A": 2.145, "bader_charge_e": 2.69}, "O": {"coordination": 3.4, "bond_A": 2.142, "bader_charge_e": -1.34}}, "mean_anion_shifts_from_fluorite_A": {"tetragonal_along_a": 0.349, "polar_along_c": 0.417, "antipolar_along_c": 0.415}, "mean_stress_in_the_plane_GPa": 0.6}, "gap_eV": {"r²SCAN+rVV10": 4.49, "HSE06": 5.59}}}, "changes": {"from": "ZrO2, stress-free", "the barrier to uniform reversal by the tetragonal structure, in meV per formula unit": {"r²SCAN+rVV10": 1.9, "r²SCAN": 1.6, "PBEsol": 2.2, "LDA": 3.1, "HSE06": 1.4, "RPA@r²SCAN": 2.5, "methods_agree_on_the_sign": "too close to tell"}, "the barrier to uniform reversal with the layers changing roles, in meV per formula unit": "Not compared, as the two cases' bands pass by different structures halfway.", "the barrier to uniform reversal across the cation planes, in meV per formula unit": {"r²SCAN+rVV10": 2.5, "r²SCAN": 3.1, "PBEsol": 2.4, "LDA": 2.3, "HSE06": 3.0, "RPA@r²SCAN": 2.4, "methods_agree_on_the_sign": "yes"}, "the barrier on the lowest free path found, in meV per formula unit": {"r²SCAN+rVV10": -8.6, "r²SCAN": -6.2, "PBEsol": -10.9, "LDA": -5.4, "HSE06": -3.0, "methods_agree_on_the_sign": "yes", "note": "The two paths lead to different reversed states, by different routes, which the methods can rank differently. The two paths differ in kind, as only one has its rows in step at its top."}, "the polarisation that reverses by the tetragonal structure, in μC/cm²": {"r²SCAN+rVV10": 0.0, "r²SCAN": 0.0, "PBEsol": 0.0, "LDA": 0.0, "methods_agree_on_the_sign": "too close to tell"}, "the polarisation that reverses across the cation planes, in μC/cm²": {"r²SCAN+rVV10": -0.1, "r²SCAN": 0.0, "PBEsol": 0.0, "LDA": 0.0, "methods_agree_on_the_sign": "too close to tell"}}, "r²SCAN+rVV10_structure_at_the_top_by_the_tetragonal_structure": {"cell_A": [[10.541, 0.0, 0.0], [0.0, 10.122, 0.0], [-0.005, -0.014, 10.197]], "fractional_positions": {"Zr": "0.0064 0.0032 0.0111; 0.0064 0.0032 0.5111; 0.9938 0.2476 0.2613; 0.9938 0.2476 0.7613; 0.0064 0.5032 0.0111; 0.0064 0.5032 0.5111; 0.9938 0.7476 0.2612; 0.9938 0.7476 0.7612; 0.2436 0.0031 0.2612; 0.2436 0.0031 0.7612; 0.2562 0.2475 0.0113; 0.2562 0.2475 0.5113; 0.2436 0.5031 0.2612; 0.2436 0.5031 0.7612; 0.2562 0.7475 0.0113; 0.2562 0.7475 0.5113; 0.5064 0.0033 0.0111; 0.5064 0.0033 0.5111; 0.4938 0.2477 0.2613; 0.4938 0.2477 0.7613; 0.5064 0.5033 0.0111; 0.5064 0.5033 0.5111; 0.4938 0.7477 0.2613; 0.4938 0.7477 0.7613; 0.7436 0.0031 0.2611; 0.7436 0.0031 0.7611; 0.7562 0.2475 0.0112; 0.7562 0.2475 0.5112; 0.7436 0.5031 0.2611; 0.7436 0.5031 0.7611; 0.7562 0.7475 0.0112; 0.7562 0.7475 0.5112", "O": "0.1475 0.1323 0.1387; 0.1025 0.1323 0.3887; 0.1475 0.1323 0.6387; 0.1025 0.1323 0.8887; 0.0887 0.3875 0.1559; 0.1612 0.3874 0.4060; 0.0887 0.3875 0.6559; 0.1612 0.3874 0.9060; 0.1475 0.6323 0.1387; 0.1025 0.6323 0.3887; 0.1475 0.6323 0.6387; 0.1025 0.6323 0.8887; 0.0887 0.8875 0.1559; 0.1612 0.8874 0.4059; 0.0887 0.8875 0.6559; 0.1612 0.8874 0.9059; 0.3976 0.1173 0.1397; 0.3525 0.1173 0.3897; 0.3976 0.1173 0.6397; 0.3525 0.1173 0.8897; 0.3386 0.3620 0.1570; 0.4113 0.3621 0.4069; 0.3386 0.3620 0.6570; 0.4113 0.3621 0.9069; 0.3976 0.6173 0.1397; 0.3525 0.6173 0.3897; 0.3976 0.6173 0.6397; 0.3525 0.6173 0.8897; 0.3386 0.8620 0.1570; 0.4113 0.8621 0.4069; 0.3386 0.8620 0.6570; 0.4113 0.8621 0.9070; 0.6476 0.1323 0.1386; 0.6025 0.1322 0.3886; 0.6476 0.1323 0.6386; 0.6025 0.1322 0.8886; 0.5888 0.3874 0.1558; 0.6611 0.3874 0.4058; 0.5888 0.3874 0.6558; 0.6611 0.3874 0.9058; 0.6475 0.6323 0.1386; 0.6025 0.6322 0.3886; 0.6475 0.6323 0.6386; 0.6025 0.6322 0.8886; 0.5888 0.8874 0.1558; 0.6611 0.8874 0.4058; 0.5888 0.8874 0.6558; 0.6611 0.8874 0.9058; 0.8976 0.1174 0.1394; 0.8525 0.1174 0.3894; 0.8976 0.1174 0.6394; 0.8525 0.1174 0.8894; 0.8386 0.3622 0.1567; 0.9113 0.3622 0.4067; 0.8386 0.3622 0.6567; 0.9113 0.3622 0.9067; 0.8976 0.6174 0.1394; 0.8525 0.6174 0.3894; 0.8976 0.6174 0.6394; 0.8525 0.6174 0.8894; 0.8386 0.8622 0.1567; 0.9113 0.8622 0.4066; 0.8386 0.8622 0.6567; 0.9113 0.8622 0.9066"}}, "run_times": ["tighter r²SCAN+rVV10 relaxations of the phases in our DFT code, 6 runs (96 atoms): 39 to 112 s each on 8 vCPUs (AMD EPYC).", "one route's r²SCAN+rVV10 relaxations and elastic bands in our DFT code, with starts and steps from PET-MAD, 3 runs (96 atoms): 568 to 867 s each on 4 vCPUs (AMD EPYC).", "a search for paths with PET-MAD, and its r²SCAN+rVV10 saddles in our DFT code (96 atoms): 1,072 s on 8 vCPUs (AMD EPYC).", "a search for paths with PET-MAD, and its r²SCAN+rVV10 saddles in our DFT code (96 atoms): 906 s on 16 vCPUs (AMD EPYC).", "r²SCAN+rVV10 single points in our DFT code, with a search for lower electronic states and Bader charges (96 atoms): 887 s on 8 vCPUs (AMD EPYC).", "the phases, bands and saddle relaxed again in r²SCAN, in our DFT code, with steps from PET-MAD (96 atoms): 1,332 s on 8 vCPUs (AMD EPYC).", "tighter r²SCAN relaxations of the phases in our DFT code (96 atoms): 171 s on 8 vCPUs (AMD EPYC).", "r²SCAN single points in our DFT code, with a search for lower electronic states (96 atoms): 252 s on 16 vCPUs (AMD EPYC).", "the phases, bands and saddle relaxed again in PBEsol, in our DFT code, with steps from PET-MAD (96 atoms): 946 s on 4 vCPUs (AMD EPYC).", "tighter PBEsol relaxations of the phases in our DFT code (96 atoms): 292 s on 8 vCPUs (Intel Xeon).", "PBEsol single points in our DFT code, with a search for lower electronic states (96 atoms): 54 s on 16 vCPUs (AMD EPYC).", "the phases, bands and saddle relaxed again in LDA, in our DFT code, with steps from PET-MAD (96 atoms): 1,463 s on 4 vCPUs (AMD EPYC).", "tighter LDA relaxations of the phases in our DFT code (96 atoms): 248 s on 8 vCPUs (AMD EPYC).", "LDA single points in our DFT code, with a search for lower electronic states (96 atoms): 52 s on 16 vCPUs (AMD EPYC).", "HSE06 single points in our DFT code, with a search for lower electronic states (96 atoms): 65 s on one H200.", "single point with r²SCAN, then the RPA, in our DFT code, 7 runs (12 atoms): 19 to 28 s each on one H200.", "r²SCAN+rVV10 single points in our DFT code, with a search for lower electronic states and Berry phases (96 atoms): 631 s on 16 vCPUs (AMD EPYC).", "r²SCAN single points in our DFT code, with a search for lower electronic states and Berry phases (96 atoms): 580 s on 16 vCPUs (AMD EPYC).", "PBEsol single points in our DFT code, with a search for lower electronic states and Berry phases (96 atoms): 176 s on 16 vCPUs (AMD EPYC).", "LDA single points in our DFT code, with a search for lower electronic states and Berry phases (96 atoms): 152 s on 16 vCPUs (AMD EPYC)."]}